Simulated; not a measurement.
{"formula": "BaAu4In2Al", "space_group": "R-3m", "property": "optical response and colour of a metal", "method": {"name": "r²SCAN", "program": "dft", "known_error": "In our tests on 21 metals, its reflectance near 633 nm missed the measured one by 4 percentage points in the median, but by 19 to 28 in copper, TiN and AuAl₂, and in an earlier test by 38 in VN."}, "notes": ["The spectrum is that of independent particles, without local fields or spin–orbit coupling. The free electrons' damping isn't calculated, but taken as 0.1 eV. The transitions between bands are smeared by 0.1 eV, and their lifetimes, which would smooth peaks and dips, are left out.", "A reflectance is a flat surface's at normal incidence, and the colour is that of its mirror reflection in daylight. They and ε are means over polarisations. The film is free-standing and has that mean ε, and the sunlight is AM1.5G. The sphere is far smaller than the wavelength, and a value for a range is a mean over photon energy. The dip is the lowest clear local minimum from 390 to 750 nm, and its place is only rough.", "r²SCAN puts the filled d bands of Au too high, so any transitions from them begin too low, in a true metal by some tenths of an eV.", "The lowest plasmon is taken as the first energy at which ε₁ rises through zero with an ε₂ under 2, or under 5 if that zero is sharp. The strongest peak of energy loss can lie far higher. Over 8 eV ε₁ often grazes zero, so the plasmon can be many eV wide, and another zero could have counted. Its energy hasn't been tested against measurement."], "structure": {"cell": {"a": 4.65, "c": 29.615}, "sites": [["Ba", "3a", 0, 0, 0], ["Au", "6c", 0, 0, 0.146], ["Au", "6c", 0, 0, 0.4089], ["In", "6c", 0, 0, 0.2441], ["Al", "3b", 0, 0, 0.5]], "relaxed_in": "r²SCAN", "starting_structure": "a calculated one from the Alexandria database"}, "values": {"unscreened_plasma_energy_of_free_electrons_eV": 5.24, "least_unscreened_plasma_energy_over_polarisations_eV": 2.27, "polarisation_of_plasmon_and_onset": "across c", "lowest_plasmon_eV": 10.5, "interband_onset_eV": null, "reflectance_percent": {"450 nm": 69, "550 nm": 67, "633 nm": 64, "650 nm": 65}, "permittivity_at_633_nm": {"ε1": -6.5, "ε2": 22}, "dip_in_reflectance": {"wavelength_nm": 620, "reflectance_percent": 64}, "interband_ε2": {"0.5 eV": 56, "0.75 eV": 51, "1 eV": 38, "1.25 eV": 25, "1.5 eV": 31, "2 eV": 22, "3 eV": 9.6, "5 eV": 3.4}, "plasmonic_quality_−ε1/ε2_at_633_nm": 0.29, "colour_CIELAB": {"L*": 86, "a*": -3, "b*": -2, "C*": 3}, "sunlight_absorbed_by_an_opaque_piece_percent": 31, "daylight_through_a_10_nm_film_percent": 18, "width_of_hyperbolic_range_eV": 0.06, "absorption_of_a_small_sphere_in_water_um2_per_um3": {"400 to 700 nm": 13, "700 to 1350 nm": 3.5}, "mean_interband_ε2_from_800_to_2500_nm": 39}, "ground_state": {"method": "r²SCAN", "program": "dft", "energy_above_hull_meV_per_atom": 115, "magnetic_order": "none"}, "notes_on_the_results": {"notes": ["The free electrons' plasma energy is 5.24 eV (6.2 across c and 2.3 along c). The plasmon is given for light polarised across c, where the crystal conducts best. With the transitions between bands, the lowest plasmon lies at 10.50 eV, where that polarisation's ε₁ rises through zero and ε₂, with the free electrons' part, is 1.4.", "Up to 8 eV, the mean ε₂ of the transitions between bands has a local peak of 55 at 0.6 eV. For light polarised across c, the ε₂ of the transitions between bands is already over 1 at 0.3 eV, the lowest energy that is looked at, so no onset is given. A clear window, in which it stays under 1 just above the plasmon, is looked for only where the plasmon lies under 5 eV.", "At 633 nm, by axis, ε is −14 + 20i across c and 8.8 + 26i along c. Depending on the polarisation, it reflects 70% across c and 54% along c, a contrast of 16 points.", "Between 0.5 and 5 eV, a small sphere of it in water absorbs with its most prominent peak at 4.45 eV, where its cross-section for each volume is 132 μm² per μm³ and ε is −2.4 + 2.7i for the polarisation that absorbs most. The sphere's plasmon needs ε₁ near −3.5 and a small ε₂.", "From 0.42 eV to 0.48 eV the crystal is hyperbolic: ε₁ is negative for one polarisation and positive for another, and in both larger in size than ε₂. The loss matters least at 0.44 eV, where ε is −129 + 118i across c and 23 + 21i along c. Its lower end is set by the positive ε₁, and just beyond it ε is 20 + 20i along c. Its upper end is set by the negative ε₁, and just beyond it ε is −105 + 106i across c."]}, "run_times": {"this_property": ["r²SCAN single point with independent-particle optics (8 atoms, 392 k-points, 117 bands, k·p interpolation between the k-points): 2.6 min on 4 vCPUs (Intel Xeon)."]}}